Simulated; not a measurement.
{"step": "Mo((CH3)3CN)2Cl2* → Mo((CH3)3CN)2Cl* + Cl*", "covered_by": "O*, 20 in the cell, or 11.4 a nm²", "face": "Mo(110)", "about": "Part of a network of reactions for the thermal atomic layer deposition of Mo on itself. The slab was cut from the crystal at rev-vdW-DF2's lattice (a = 3.149 Å), and is 6.7 Å thick, with its lowest 50% of atoms held. In rev-vdW-DF2's tests of this slab with Cl, CO and an adatom, a finer k-mesh than the energies' moved an energy of adsorption by up to 0.03 eV (1.5%), a wider cell (where the site was the same) by 0.02 eV (0.8%), and more held layers by 0.02 eV (0.9%), where the percentages are of those energies' mean size. ", "method": "Plane-wave PAW DFT in our DFT code. rev-vdW-DF2 made the structures and vibrations, from starts that learned potentials proposed, and r²SCAN+rVV10, optB88-vdW and RPBE are single points on those structures. optB88-vdW is close kin to rev-vdW-DF2, so their agreement shows little. RPBE has no dispersion, so it binds large fragments too weakly, to the slab and to each other. A star marks what is adsorbed. Energies are electronic, with no zero-point energy unless they say so. PET-MAD ran with D3 dispersion. The slab is Mo100, with its lowest 50 atoms held, in a cell of 1.75 nm² by 27.5 Å, with a dipole correction. Its k-mesh is 2×2 shifted for structures and 3×3 for energies, which are extrapolated from a Gaussian smearing of 0.2 eV. Each energy had a search for lower electronic states. rev-vdW-DF2's also tested for a magnet, and the other methods have spin only where it found one. In a bond or a structure the slab's atoms are marked (s) and the layer's (l), and z is from the slab's highest atom under the layer alone. Atoms count as bonded within 1.22 times the sum of their covalent radii plus 0.1 Å, and hollows of different stacking aren't told apart. Wavenumbers are with the slab held still, so by the reduced mass the stretch of a bond to one of its atoms is too low, by up to about half where that atom is much the lighter. The layer is held still too, so the stretch of a heavy atom's bond to one of its light atoms can be several times too low. The layer's copies are spectators, and whatever the equation names is added to them. Every structure has that same count, which stay whole on the slab but are arranged anew, and its energy is taken against the layer alone, as its own search arranged it, which needn't be the lowest way. What is added can squeeze the spectators into the rest of a small cell, which can cost more than on a wide face at this coverage. Only a metal atom that is added, bare or in a complex, may bond to spectators, and not if one of its ligands is their like. Any other bond to one counts as another species, and so as another step. Whether such a layer would form, or last at a process's temperature, isn't tested here. Each reactant and product is at its lowest found, in a cell of its own with the whole layer. But Mo((CH3)3CN)2Cl2* was sought by landing the free molecule, so a lower form may lie behind a barrier. A path may pass through such a form, and the values still count from the given one.", "the_layer_alone_in_rev-vdW-DF2": {"copies_by_their_bonds": {"O to 3 Mo": 16, "O to 4 Mo": 4}}, "search": "The learned potential PET-MAD began 18 scans and 40 guesses with the bonds half made, tried tops in 64 further arrangements of the spectators, and refined the lowest. DFT tried 2 of its lowest paths, and a lower one may exist. Moves between sites, of the spectators too, are taken to be faster than the step.", "known_errors": ["Against 15 barriers of small molecules on Ru, Rh, Ir and NiAl, derived from measurements (three are those of functionals that match molecular beams, one of them RPBE), the mean absolute error was 0.41 eV (46% of the mean size) in rev-vdW-DF2, 0.50 (55%) in r²SCAN+rVV10, 0.35 (39%) in optB88-vdW and 0.16 (18%) in RPBE. On average rev-vdW-DF2 put the 7 from the gas 0.56 eV (77%) too low, the 5 splittings on the surface 0.29 eV (31%) too low and the 3 recombinations 0.28 eV (22%) too high. In rev-vdW-DF2, 29 differences between them of over 0.2 eV (0.87 on average) were 58% off, and 86% had the right sign. So rev-vdW-DF2 missed our pass mark (0.2 eV and 25%, with differences under 50% off and 85% right in sign). RPBE met it. Trends between faces are barely tested. No measured case had a halogen, a precursor or a large ligand, or was on Mo or a silicide.", "In all 26 whole reactions that were checked against tabulated enthalpies (of metal halides, carbonyls and RuO₄), all four methods put the way from the gaseous precursor to the film too far uphill, by a mean 1.6 to 1.9 eV a molecule (47% to 57% of the mean size). Their spread doesn't show this error, and how it's shared among the steps is unknown.", "That check is of clean faces. Among spectators only two values were checked, water's binding among O on Ru and CO's barrier to burning among O on Rh (with 0.44 of a layer, against the measured 0.5), and the mean absolute error was 0.18 eV (20% of the mean size) in rev-vdW-DF2, 0.33 (37%) in r²SCAN+rVV10, 0.18 (21%) in optB88-vdW and 0.27 (30%) in RPBE. These are too few for a pass.", "A lower arrangement may exist. A fragment that is no step's reactant has seldom had such a start.", "Of 161 random states and tops on covered faces, a search twice as long from another seed found one lower by over 0.1 eV for 29 (18%), by 1.12 eV at most, and only a higher one for 25. It found one for 1 of the 2 that had none.", "In 14 random cases with no spin in the narrower cells, VASP's r²SCAN+rVV10 gave the saddles' heights over their two ends within 0.008 eV of this program's on average (1.0% of their mean size), and 0.04 eV at worst."], "outcome": "The top is a saddle that was converged on DFT's forces, with a negative curvature along its mode. DFT relaxations from its two sides gave the structures before and after it. Those could stop at 0.05 eV/Å, so either may be a shelf and no true minimum.", "top_above_the_reactants_eV": {"covered": {"r²SCAN+rVV10": 1.02, "optB88-vdW": 0.71, "RPBE": 0.45}, "clean": {"rev-vdW-DF2": 0.11, "r²SCAN+rVV10": 0.06, "optB88-vdW": 0.23, "RPBE": 0.56}}, "top_above_the_free_molecule_eV": {"covered": {"r²SCAN+rVV10": -1.65, "optB88-vdW": -1.3, "RPBE": 2.58, "signs": "differ, but only by RPBE's"}, "clean": {"rev-vdW-DF2": -5.42, "r²SCAN+rVV10": -6.06, "optB88-vdW": -5.31, "RPBE": -1.76}}, "rise_of_the_top_from_the_clean_face_eV": {"r²SCAN+rVV10": 4.41, "optB88-vdW": 4.01, "RPBE": 4.35, "signs": "agree"}, "entrance": "PET-MAD pressed the molecule through the layer onto the slab and lifted it off in several ways, and DFT relaxed only the highest point of the lowest one or two, with the height of its centre held and springs that keep its bonds from stretching far, which can raise it. A point whose layer then moved by over 0.8 Å is passed over, so the easiest way in may be lower. It lay 3.4 Å from the slab, and at -0.63 eV against the free molecule in rev-vdW-DF2. So no clear barrier over the gas was seen, but the potential may hide one further in.", "rates": {"about": "By transition-state theory, at kT/h over the highest in free energy of the top and the two sides, with no tunnelling, diffusion or count of equivalent paths. Where two fragments meet, a constant is per site, and is to be multiplied by both coverages. The adsorbate's atoms vibrate harmonically on a rigid slab, with imaginary modes and those under 50 cm⁻¹ raised to that, which understates the entropy of what is loosely bound. They leave out the layer's own vibrations and the entropy of its arrangements. The products apart have no energy here, so no rise to them is counted.", "°C": [200, 300, 400], "forward": {"rev-vdW-DF2_zero_point_change_to_the_top_eV": -0.03, "rev-vdW-DF2_prefactor_over_the_top_at_300_°C_per_s": "8.4e+13", "log10_rate_constant_per_s": {"rev-vdW-DF2": [5.2, 6.8, 7.9], "r²SCAN+rVV10": [3.3, 5.2, 6.6], "optB88-vdW": [6.6, 7.9, 8.9], "RPBE": [9.5, 10.3, 10.9], "range": [6.2, 5.1, 4.3], "range_without_RPBE": [3.3, 2.7, 2.3]}}, "from_the_gas": {"about": "Of an ideal gas that is trapped at every collision, and then either leaves or takes this step, on 15 sites a nm². It assumes a free way to where the path begins, which may be a ready hole in the layer, so the real chance may be orders of magnitude lower.", "collisions_per_site_and_s_at_10_Pa": [4600.0, 4200.0, 3900.0], "log10_chance_per_collision_if_the_way_in_is_free": {"rev-vdW-DF2": [0.0, -0.1, -0.7], "r²SCAN+rVV10": [0.0, 0.0, 0.0], "optB88-vdW": [0.0, 0.0, -0.2], "RPBE": [-37.2, -32.2, -28.7], "range": [37.2, 32.2, 28.7], "range_without_RPBE": [0.0, 0.1, 0.7]}}}, "in_rev-vdW-DF2": {"apart": {"Mo((CH3)3CN)2Cl2*": "Mo to 3 Mo; N to 2 Mo (×2); Cl to 2 Mo; Cl to 3 Mo"}, "along_the_path": {"before": {"eV_against_the_top_on_the_structures_mesh": -0.04, "parting_Mo1–Cl30_Å": 2.66, "bonded": "Mo to 4 Mo; N to 2 Mo; Cl to 1 Mo; Cl to 3 Mo"}, "top": {"eV_against_the_top_on_the_structures_mesh": 0.0, "parting_Mo1–Cl30_Å": 3.05, "bonded": "Mo to 4 Mo; N to 2 Mo; Cl to 1 Mo; Cl to 3 Mo"}, "after": {"eV_against_the_top_on_the_structures_mesh": -0.4, "parting_Mo1–Cl30_Å": 4.44, "bonded": "Mo to 4 Mo; N to 2 Mo; Cl to 2 Mo (×2)"}}, "at_the_top": {"bonds_to_the_slab_Å": {"Mo1–Mo(s)": [2.58, 2.84, 3.05, 3.05], "N29–Mo(s)": [2.21, 2.24], "Cl30–Mo(s)": [2.45], "Cl31–Mo(s)": [2.54, 2.7, 2.71]}, "own_bonds_Å": {"C2–C6": 1.54, "C6–C7": 1.55, "C6–C11": 1.54, "Mo1–N15": 1.75, "C6–N15": 1.46, "C16–C20": 1.55, "C20–C21": 1.53, "C20–C25": 1.53, "Mo1–N29": 1.99, "C20–N29": 1.55, "Mo1–Cl31": 2.63}, "bader_charge_e": -0.81, "bader_charges_e": {"Mo1": 1.33, "C2": 0.03, "C6": 0.36, "C7": 0.03, "C11": 0.03, "N15": -0.94, "C16": -0.01, "C20": 0.28, "C21": 0.03, "C25": 0.02, "N29": -1.14, "Cl30": -0.56, "Cl31": -0.51}, "work_function_eV": {"the_layer_alone": 6.07, "with_it": 4.96}, "wavenumbers_cm-1": "55i 29 55 66 78 97 104 133 147 150 169 177 189 205 210 216 230 237 248 256 265 286 304 312 317 332 362 366 382 403 418 489 506 519 529 571 587 735 780 794 893 893 904 905 934 936 1002 1003 1007 1011 1082 1133 1152 1176 1184 1188 1191 1335 1345 1350 1353 1374 1381 1388 1415 1425 1428 1431 1435 1438 1444 1449 1459 1462 1475 2795 2947 2950 2952 2955 2958 2978 3013 3020 3025 3028 3033 3036 3055 3065 3066 3070 3089", "to_the_nearest_spectators_Å": ["H22–O(l) 2.13", "H13–O(l) 2.28", "H26–O(l) 2.42"], "structure_Å": "Mo1 0.00 0.00 2.11; C2 -2.25 2.58 4.13; H3 -1.24 3.01 4.12; H4 -2.79 2.92 3.24; H5 -2.78 2.94 5.02; C6 -2.19 1.04 4.19; C7 -1.54 0.61 5.53; H8 -2.15 1.01 6.35; H9 -1.51 -0.48 5.62; H10 -0.52 1.01 5.62; C11 -3.61 0.45 4.09; H12 -3.59 -0.64 4.00; H13 -4.15 0.87 3.24; H14 -4.15 0.71 5.02; N15 -1.31 0.53 3.15; C16 0.93 -1.63 4.19; H17 2.00 -1.67 4.00; H18 0.74 -1.91 5.23; H19 0.61 -0.56 4.15; C20 0.16 -2.61 3.27; C21 0.90 -3.94 3.45; H22 0.33 -4.79 3.08; H23 1.90 -3.94 3.01; H24 1.02 -4.08 4.54; C25 -1.28 -2.81 3.74; H26 -1.77 -3.60 3.16; H27 -1.26 -3.13 4.80; H28 -1.88 -1.90 3.65; N29 0.14 -1.96 1.85; Cl30 3.05 0.03 2.33; Cl31 1.01 2.43 1.98; Mo(s) -1.19 -1.64 0.12; Mo(s) -2.04 0.91 0.04; Mo(s) 1.43 -1.73 0.04; Mo(s) 0.63 0.91 -0.23; Mo(s) 3.25 0.65 -0.04; Mo(s) -0.30 3.42 0.05; Mo(s) 2.45 3.21 -0.17; O(l) 0.93 -5.15 1.08; O(l) -3.57 0.20 1.14; O(l) -1.77 -4.94 1.14"}}, "notes": ["On the clean face, the Mo–Cl distance is already 3.14 Å in the minimum before the saddle, which is past what counts as a bond. ", "In RPBE the reactant lies above the free molecule at this structure, so barriers and rates from that state mean little there."], "doubts": ["Some of these results are doubtful; see the notes after them."], "notes_on_the_results": {"doubts": ["On PET-MAD 10 of 56 starts of Mo((CH3)3CN)2Cl2* broke up, so it may split where it reaches the slab, as most of those starts put it in a ready hole in the layer. Its state is only the lowest that stayed whole.", "In rev-vdW-DF2 1 of 5 starts of Mo((CH3)3CN)2Cl2* on the clean face didn't stay as they were. The lowest of those became Mo((CH3)3CN)2Cl* + Cl*, 0.01 eV below the given state, which may be short-lived.", "On PET-MAD 58 of 112 starts of Mo((CH3)3CN)2Cl2* on the clean face broke up, so it may split as it lands. Its state is only the lowest that stayed whole."]}, "run_times": ["a search for a fragment's layers with the learned potential PET-MAD (137 atoms): 3,365 s on 16 vCPUs (AMD EPYC).", "anneals by molecular dynamics, and relaxations with a learned potential, and not DFT (120 atoms): 127 s on one shared H100.", "relaxations with a learned potential, and not DFT (120 atoms): 2 s on one shared H100.", "rev-vdW-DF2 relaxation of a slab in our DFT code, 5 runs (120 atoms): 97 to 181 s each on 16 vCPUs (AMD EPYC, Intel Xeon).", "rev-vdW-DF2 single point on a slab in our DFT code, with a search for lower electronic states, 2 runs (120 atoms): 64 to 420 s each on 16 vCPUs (AMD EPYC).", "a search for a fragment's poses with the learned potential PET-MAD (131 atoms): 2,173 s on 16 vCPUs (AMD EPYC).", "a search for a step's saddles with the learned potential PET-MAD, 2 runs (131 to 151 atoms): 1,099 to 1,869 s each on 16 vCPUs (AMD EPYC, Intel Xeon).", "a search for a fragment's poses among spectators with the learned potential PET-MAD (151 atoms): 2,080 s on 16 vCPUs (Intel Xeon).", "rev-vdW-DF2 search for a saddle and its ends in our DFT code, with the learned potential PET-MAD choosing the steps (151 atoms): 2,793 s on 16 vCPUs (AMD EPYC).", "a run of our DFT code that needed more memory, 2 runs (120 to 151 atoms): 266 to 310 s each on 16 vCPUs (AMD EPYC).", "rev-vdW-DF2 single point on a slab in our DFT code, with a search for lower electronic states, 2 runs (120 to 151 atoms): 310 to 384 s each on 32 vCPUs (AMD EPYC).", "r²SCAN+rVV10 single point on a slab in our DFT code, with a search for lower electronic states, 2 runs (120 to 151 atoms): 423 to 1,531 s each on 16 vCPUs (AMD EPYC, Intel Xeon).", "optB88-vdW single point on a slab in our DFT code, with a search for lower electronic states, 2 runs (120 to 151 atoms): 142 to 218 s each on 16 vCPUs (AMD EPYC, Intel Xeon).", "RPBE single point on a slab in our DFT code, with a search for lower electronic states, 2 runs (120 to 151 atoms): 119 to 337 s each on 16 vCPUs (AMD EPYC, Intel Xeon).", "rev-vdW-DF2 force constants of an adsorbate by finite differences in our DFT code, 6 runs (151 atoms): 1,404 to 3,872 s each on 16 vCPUs (AMD EPYC, Intel Xeon)."]}